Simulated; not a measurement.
{"formula": "NiGaCrO4", "space_group": "P4_122", "property": "band gap and magnetic moments under pressure", "method": {"name": "r²SCAN+U (U = 2.4 eV on Ni and 1 eV on Cr), from cells of slightly less and more volume with the shape and atoms relaxed, at 0 K", "program": "dft", "known_error": "In our tests of r²SCAN on nine mostly stiff crystals without moments, the gap's dE/d ln V was on average 1.0 eV from the measured one and its dE/dP 7 meV per GPa, though a soft crystal's error per GPa can be many times that, and those tests say nothing of a magnet's slopes."}, "notes": ["The remaining notes are on the crystal's structure and ground state.", "In our tests on oxides, the gap in r²SCAN with a U missed measured ones by 0.5 eV on average, and was about as often too wide as too narrow.", "r²SCAN+U can choose the wrong magnetic order, or give one to a crystal that really has none."], "caution": "Some of these results are doubtful; see the notes after them.", "structure": {"cell": {"a": 5.854, "c": 8.258}, "sites": [["Ni", "4a", 0, 0.247, 0], ["Ga", "4c", 0.2503, 0.2503, 0.375], ["Cr", "4b", 0.5, 0.2481, 0], ["O", "8d", 0.0121, 0.2583, 0.7508], ["O", "8d", 0.2579, 0.4904, 0.9912]], "relaxed_in": "r²SCAN+U (U = 2.4 eV on Ni and 1 eV on Cr)", "starting_structure": "a calculated one from the Open Quantum Materials Database"}, "values": {"gap_slope_with_pressure_meV_per_GPa": null, "gap_slope_with_log_volume_eV": null, "least_direct_gap_slope_with_log_volume_eV": null, "log_moment_slope_with_log_volume": 0.13, "hydrostatic_bulk_modulus_GPa": 215}, "ground_state": {"method": "r²SCAN+U", "program": "dft", "energy_above_hull_meV_per_atom": 0, "band_gap_eV": 3.26, "magnetic_order": "antiferromagnetic"}, "notes_on_the_results": {"notes": ["With 2% less and more volume (steps of 0.02 in ln V), and the shape and atoms relaxed, in the same magnetic order, the pressure changes by +4.48 and −4.10 GPa, which is a bulk modulus of 215 GPa. Each 1% of volume changes a by 0.33% and c by 0.33%.", "The r²SCAN+U gap changes by +58 meV when squeezed and by −76 meV when stretched. Those make no single slope. The squeezed side alone gives a dE/d ln V of −2.90 eV and the stretched side −3.80, and neither counts as a result.", "The least direct gap changes by +62 meV when squeezed and by −80 meV when stretched. Those make no single slope. The squeezed side alone gives a dE/d ln V of −3.09 eV and the stretched side −3.98, and neither counts as a result.", "The integral of the spin density's size, which is 0.72 μB per atom, changes by −0.26% when squeezed and by +0.26% when stretched, so d ln m/d ln V is 0.13."]}, "run_times": {"this_property": ["r²SCAN+U relaxation in a fixed cell, 5 runs (56 atoms, 96 k-points, spin-polarised): from 79 s (2 steps) to 2.5 min (4 steps) on 16 vCPUs (AMD EPYC), summing to 9.9 min.", "r²SCAN+U single point with band energies, 3 runs (56 atoms, 96 k-points, bands at 29 k-points, spin-polarised): 53 s to 1.9 min each on 16 vCPUs (AMD EPYC), summing to 4.3 min.", "Together these used 3.8 vCPU-hours."]}}